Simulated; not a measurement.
{"series": "Ions by the loss of Br from AlBrIₙ, in the gas", "what_changes": "the number of I ligands, n", "about": "These values are gathered from the members' own records, and the series may have further members that aren't given here. A pair of members is compared in the methods that have both. The methods disagree on it if two put it in opposite orders, each by more than any stated margin, and it's otherwise too close to tell if one is within that margin. Signs are counted likewise. A percentage is null where the mean size is within the margin. Agreement between methods doesn't show that they're right.", "quantities": [{"quantity": "the threshold at 0 K of dissociative attachment, with the electron on what is lost, in eV", "methods_and_checks": ["A threshold is the least energy that an electron has to bring for the parts at rest, with no barrier or resonance calculated, and a negative one means that the step gives out energy. Single points in PySCF, in a triple-zeta basis with diffuse functions (quadruple zeta for CCSD(T)), on ωB97X-D3(BJ) structures, with a shared spin–orbit shift and, unless the value is vertical, zero-point energy. A member may never have been made. Each ion has the lowest form that any start reached. Other isomers weren't searched for, and may lie lower. Thresholds of attachment aren't checked against measurements."], "members": [{"member": "e⁻ + AlBr → Al + Br⁻", "ωB97M-V": 1.3, "PBE0-D3(BJ)": 1.19, "r²SCAN-D4": 1.17, "B2GP-PLYP-D3(BJ)": 1.25, "CCSD(T)": 1.2}, {"member": "e⁻ + AlBrI → AlI + Br⁻", "ωB97M-V": -1.02, "PBE0-D3(BJ)": -0.7, "r²SCAN-D4": -0.56, "B2GP-PLYP-D3(BJ)": -0.81, "CCSD(T)": -0.9}, {"member": "e⁻ + AlBrI2 → AlI2 + Br⁻", "ωB97M-V": 0.87, "PBE0-D3(BJ)": 0.76, "r²SCAN-D4": 0.73, "B2GP-PLYP-D3(BJ)": 0.83, "CCSD(T)": 0.86}], "agreement": {"margin": 0.05, "all methods": {"on_each_member's_sign": {"agree": 3, "disagree": 0}, "on_each_pair's_order": {"agree": 3, "disagree": 0}}, "PBE0-D3(BJ) against ωB97M-V": {"on_each_member's_sign": {"agree": 3, "disagree": 0}, "on_each_pair's_order": {"agree": 3, "disagree": 0}, "mean_difference": 0.0333, "mean_absolute_difference_as_percent_of_the_mean_size": 16.9, "mean_absolute_difference_in_changes_between_members_as_percent_of_their_mean_size": 18.5}, "r²SCAN-D4 against ωB97M-V": {"on_each_member's_sign": {"agree": 3, "disagree": 0}, "on_each_pair's_order": {"agree": 3, "disagree": 0}, "mean_difference": 0.0633, "mean_absolute_difference_as_percent_of_the_mean_size": 22.9, "mean_absolute_difference_in_changes_between_members_as_percent_of_their_mean_size": 25.9}, "B2GP-PLYP-D3(BJ) against ωB97M-V": {"on_each_member's_sign": {"agree": 3, "disagree": 0}, "on_each_pair's_order": {"agree": 3, "disagree": 0}, "mean_difference": 0.04, "mean_absolute_difference_as_percent_of_the_mean_size": 9.4, "mean_absolute_difference_in_changes_between_members_as_percent_of_their_mean_size": 11.2}, "CCSD(T) against ωB97M-V": {"on_each_member's_sign": {"agree": 3, "disagree": 0}, "on_each_pair's_order": {"agree": 3, "disagree": 0}, "mean_difference": 0.00333, "mean_absolute_difference_as_percent_of_the_mean_size": 7.2, "mean_absolute_difference_in_changes_between_members_as_percent_of_their_mean_size": 9.5}}}, {"quantity": "the threshold at 0 K of dissociative ionisation, in eV", "methods_and_checks": ["A threshold is the least energy that an electron has to bring for the parts at rest, with no barrier or resonance calculated, and a negative one means that the step gives out energy. Single points in PySCF, in a triple-zeta basis with diffuse functions (quadruple zeta for CCSD(T)), on ωB97X-D3(BJ) structures, with a shared spin–orbit shift and, unless the value is vertical, zero-point energy. A member may never have been made. Each ion has the lowest form that any start reached. Other isomers weren't searched for, and may lie lower. The check that follows covers only the members that are marked as within it. On 16 measured thresholds of dissociative ionisation (of halomethanes, three hydrides and three carbonyls), ωB97M-V is off by a mean of 0.25 eV (2.1%), which passes the limit of 3% that was set beforehand, as do its trends."], "members": [{"member": "e⁻ + AlBr → Al⁺ + Br + 2 e⁻", "ωB97M-V": 10.19, "PBE0-D3(BJ)": 10.53, "r²SCAN-D4": 10.65, "B2GP-PLYP-D3(BJ)": 10.36, "CCSD(T)": 10.43}, {"member": "e⁻ + AlBrI → AlI⁺ + Br + 2 e⁻", "ωB97M-V": 10.98, "PBE0-D3(BJ)": 11.19, "r²SCAN-D4": 11.27, "B2GP-PLYP-D3(BJ)": 11.04, "CCSD(T)": 11.09}, {"member": "e⁻ + AlBrI2 → AlI2⁺ + Br + 2 e⁻", "ωB97M-V": 11.24, "PBE0-D3(BJ)": 11.3, "r²SCAN-D4": 11.35, "B2GP-PLYP-D3(BJ)": 11.19, "CCSD(T)": 11.27}], "agreement": {"margin": 0.05, "all methods": {"on_each_member's_sign": {"agree": 3, "disagree": 0}, "on_each_pair's_order": {"agree": 3, "disagree": 0}}, "PBE0-D3(BJ) against ωB97M-V": {"on_each_member's_sign": {"agree": 3, "disagree": 0}, "on_each_pair's_order": {"agree": 3, "disagree": 0}, "mean_difference": 0.203, "mean_absolute_difference_as_percent_of_the_mean_size": 1.9, "mean_absolute_difference_in_changes_between_members_as_percent_of_their_mean_size": 26.7}, "r²SCAN-D4 against ωB97M-V": {"on_each_member's_sign": {"agree": 3, "disagree": 0}, "on_each_pair's_order": {"agree": 3, "disagree": 0}, "mean_difference": 0.287, "mean_absolute_difference_as_percent_of_the_mean_size": 2.7, "mean_absolute_difference_in_changes_between_members_as_percent_of_their_mean_size": 33.3}, "B2GP-PLYP-D3(BJ) against ωB97M-V": {"on_each_member's_sign": {"agree": 3, "disagree": 0}, "on_each_pair's_order": {"agree": 3, "disagree": 0}, "mean_difference": 0.06, "mean_absolute_difference_as_percent_of_the_mean_size": 0.9, "mean_absolute_difference_in_changes_between_members_as_percent_of_their_mean_size": 21.0}, "CCSD(T) against ωB97M-V": {"on_each_member's_sign": {"agree": 3, "disagree": 0}, "on_each_pair's_order": {"agree": 3, "disagree": 0}, "mean_difference": 0.127, "mean_absolute_difference_as_percent_of_the_mean_size": 1.2, "mean_absolute_difference_in_changes_between_members_as_percent_of_their_mean_size": 20.0}}}, {"quantity": "the threshold at 0 K of dissociative attachment, with the electron on what remains, in eV", "methods_and_checks": ["A threshold is the least energy that an electron has to bring for the parts at rest, with no barrier or resonance calculated, and a negative one means that the step gives out energy. Single points in PySCF, in a triple-zeta basis with diffuse functions (quadruple zeta for CCSD(T)), on ωB97X-D3(BJ) structures, with a shared spin–orbit shift and, unless the value is vertical, zero-point energy. A member may never have been made. Each ion has the lowest form that any start reached. Other isomers weren't searched for, and may lie lower. Thresholds of attachment aren't checked against measurements."], "members": [{"member": "e⁻ + AlBr → Al⁻ + Br", "ωB97M-V": 4.21, "PBE0-D3(BJ)": 3.94, "r²SCAN-D4": 3.91, "B2GP-PLYP-D3(BJ)": 4.18, "CCSD(T)": 4.03}, {"member": "e⁻ + AlBrI → AlI⁻ + Br", "ωB97M-V": 1.86, "PBE0-D3(BJ)": 1.96, "r²SCAN-D4": 2.12, "B2GP-PLYP-D3(BJ)": 2.0, "CCSD(T)": 1.87}, {"member": "e⁻ + AlBrI2 → AlI2⁻ + Br", "ωB97M-V": 1.34, "PBE0-D3(BJ)": 1.48, "r²SCAN-D4": 1.65, "B2GP-PLYP-D3(BJ)": 1.52, "CCSD(T)": 1.46}], "agreement": {"margin": 0.05, "all methods": {"on_each_member's_sign": {"agree": 3, "disagree": 0}, "on_each_pair's_order": {"agree": 3, "disagree": 0}}, "PBE0-D3(BJ) against ωB97M-V": {"on_each_member's_sign": {"agree": 3, "disagree": 0}, "on_each_pair's_order": {"agree": 3, "disagree": 0}, "mean_difference": -0.01, "mean_absolute_difference_as_percent_of_the_mean_size": 6.9, "mean_absolute_difference_in_changes_between_members_as_percent_of_their_mean_size": 14.3}, "r²SCAN-D4 against ωB97M-V": {"on_each_member's_sign": {"agree": 3, "disagree": 0}, "on_each_pair's_order": {"agree": 3, "disagree": 0}, "mean_difference": 0.09, "mean_absolute_difference_as_percent_of_the_mean_size": 11.7, "mean_absolute_difference_in_changes_between_members_as_percent_of_their_mean_size": 21.3}, "B2GP-PLYP-D3(BJ) against ωB97M-V": {"on_each_member's_sign": {"agree": 3, "disagree": 0}, "on_each_pair's_order": {"agree": 3, "disagree": 0}, "mean_difference": 0.0967, "mean_absolute_difference_as_percent_of_the_mean_size": 4.7, "mean_absolute_difference_in_changes_between_members_as_percent_of_their_mean_size": 7.3}, "CCSD(T) against ωB97M-V": {"on_each_member's_sign": {"agree": 3, "disagree": 0}, "on_each_pair's_order": {"agree": 3, "disagree": 0}, "mean_difference": -0.0167, "mean_absolute_difference_as_percent_of_the_mean_size": 4.2, "mean_absolute_difference_in_changes_between_members_as_percent_of_their_mean_size": 10.5}}}]}